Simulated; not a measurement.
{"molecule": "Zn(iPr)2", "what": "The cross section and rate for the ionisation of diisopropylzinc by electrons, with its polarisability, in the gas", "formula": "C6H14Zn", "ligands": {"iPr": "isopropyl"}, "about": "Each species is calculated as one molecule in vacuum, in its lowest form found. Molecules are chosen to fill series, and some have never been made.", "series": ["The ions of M(iPr)2, in the gas", "The ions of Zn(iPr)X, in the gas", "The ions of ZnX2, in the gas", "The ions of ZnH₂₋ₙ(iPr)ₙ, in the gas", "The ions of ZnMe₂₋ₙ(iPr)ₙ, in the gas", "The ions of ZnEt₂₋ₙ(iPr)ₙ, in the gas"], "method": {"structure": "The lowest form found of the neutral, a singlet, from starts that the learned potential OrbMol-v2 proposed. It was relaxed in ωB97X-D3(BJ), in PySCF.", "cross_section": "The binary-encounter-Bethe (BEB) model of Kim and Rudd (Phys. Rev. A 50, 3954), a formula with no fitted constant, on the binding and kinetic energies of Hartree–Fock orbitals from PySCF 2.15.1. Those are in def2-TZVP. The level with the largest share (100%) of the orbital that ωB97X-D3(BJ)'s ion lacks is moved to ωB97M-V's vertical ionisation energy, as is any that lies above that, and the others keep Hartree–Fock's energies, which are often too deep. The rates depend strongly on those levels, so they're rougher than the peak. It's the total over all the ions that a collision gives, but leaves out excitation followed by autoionisation. Orbitals of like energies are listed together. Atoms beyond Ne have that basis uncontracted, and SBKJC core potentials, after Huo and Kim (Chem. Phys. Lett. 319, 576). Ionisation from those cores is left out.", "on_G₀W₀'s_levels": "The same sum, on ωB97X-D3(BJ)'s orbitals in that basis, with their binding energies from PySCF's G₀W₀ (density-fitted, by analytic continuation), and with no level moved. Each estimates a band of the photoelectron spectrum, without spin–orbit coupling, though beyond about 20 eV a real band often breaks up into satellites. Levels that DFT puts deeper than 40 eV only keep DFT's energies, and are marked so. A level's make-up is Löwdin's, in the free atoms' orbitals.", "dipole_and_polarisability": "ωB97M-V without its VV10 term, in PySCF, with all electrons in x2c-TZVPPall and diffuse functions. The polarisability is the electronic part alone, from the dipole in small static fields."}, "checks_against_measurements": ["On 13 measured peak cross sections of main-group molecules (etchants, CO2 and halides of Si, Ga, Ge and Sn), BEB on Hartree–Fock's levels is off by a mean of 1.54 Å² (20.6%), and it misses the limits that were set beforehand (20% in values, 50% in their differences, and 85% of those with the right sign). Its mean signed error is -9.8%, and its largest is 3.71 Å². Its differences between related molecules are 38% off, and 10 of the 11 that are clearly not zero have the right sign. On those 13, BEB on G₀W₀'s levels is off by 22.7%, and misses the limits too. On 7 more (alcohols, oxides of nitrogen and C2H2), which are too few to judge, the two are off by 12.5% and 20.6%, or 16.1% and 19.5% with a rough value for SiMe4.", "The rates, and the cross sections away from the peak, aren't checked.", "On 240 measured photoelectron bands up to 20 eV, of 50 small closed-shell molecules with no metal (matched in order), G₀W₀ is off by a mean of 0.24 eV (1.6%) and at most 1.0 eV, which passes the limit of 3% that was set beforehand. On 58 measured first bands of closed shells, many with heavy atoms, G₀W₀ is off by a mean of 0.15 eV (1.3%) and at most 0.5 eV, which passes the limit of 3% that was set beforehand. Radicals' aren't checked.", "On 16 measured polarisabilities (of hydrides, halides, three metallocenes and OsO4), ωB97M-V is off by a mean of 0.31 Å³ (3.6%), which passes the limit of 6% that was set beforehand, as do its trends. It had no case like this one, so this counts as unchecked."], "vertical_ionisation_energy_eV": {"ωB97M-V": 8.18, "PBE0-D3(BJ)": 7.88, "r²SCAN-D4": 7.74, "B2GP-PLYP-D3(BJ)": 8.07, "CCSD(T)": 8.2}, "Hartree–Fock_orbitals_[binding_eV,kinetic_eV,electrons]": [[8.7, 33.8, 2, "moved to the ionisation energy"], [10.5, 32.5, 2], [12.6, 32.9, 8], [14.2, 27.0, 4], [14.7, 28.8, 4], [15.7, 24.2, 2], [16.0, 27.9, 4], [16.2, 28.0, 2], [19.8, 166.7, 2], [20.6, 99.4, 2], [21.1, 262.4, 2], [21.1, 289.2, 6], [21.7, 145.6, 2], [24.9, 35.3, 4], [28.0, 35.1, 4], [105.6, 151.2, 6], [157.9, 79.3, 2], [304.9, 436.0, 12]], "BEB_cross_section_Å²": {"10 eV": 0.383, "12 eV": 0.961, "15 eV": 2.67, "20 eV": 6.92, "30 eV": 13.1, "50 eV": 18.2, "70 eV": 19.4, "100 eV": 18.9, "200 eV": 15.3, "500 eV": 9.23, "1000 eV": 5.71}, "its_peak": {"eV": 75, "Å²": 19.4}, "BEB_rate_coefficient_for_Maxwellian_electrons_m³_per_s": {"kT = 2 eV": {"value": 5.9e-16, "with_the_methods'_highest_and_lowest_ionisation_energies": [5.8e-16, 7.2e-16]}, "kT = 3 eV": {"value": 4.2e-15, "with_the_methods'_highest_and_lowest_ionisation_energies": [4.1e-15, 4.7e-15]}, "kT = 5 eV": {"value": 2.6e-14, "with_the_methods'_highest_and_lowest_ionisation_energies": [2.6e-14, 2.7e-14]}, "kT = 10 eV": {"value": 1.3e-13, "with_the_methods'_highest_and_lowest_ionisation_energies": [1.3e-13, 1.4e-13]}}, "on_G₀W₀'s_levels": {"G₀W₀_levels_[binding_eV,kinetic_eV,electrons,make-up]": [[8.3, 34.9, 2, "75% C 2p"], [10.2, 35.7, 2, "47% C 2p, 30% Zn 4s"], [11.8, 35.3, 8, "66% C 2p, 30% H 1s"], [13.4, 28.8, 4, "59% C 2p, 38% H 1s"], [13.8, 31.7, 2, "68% C 2p, 28% H 1s"], [13.8, 37.3, 2, "65% C 2p, 29% H 1s"], [14.7, 25.2, 2, "67% C 2p, 29% H 1s"], [14.8, 54.9, 4, "58% C 2p, 24% H 1s"], [15.0, 44.4, 2, "63% C 2p, 25% H 1s"], [16.2, 254.2, 6, "83% Zn 3d"], [16.5, 303.1, 4, "100% Zn 3d"], [18.6, 36.1, 2, "33% C 2s, 32% C 2p"], [18.9, 56.2, 2, "31% C 2s, 28% H 1s"], [22.0, 35.8, 4, "49% C 2s, 34% H 1s"], [24.3, 35.5, 4, "64% C 2s, 25% H 1s"], [90.0, 150.6, 6, "100% Zn 3p", "DFT's"], [137.3, 78.8, 2, "99% Zn 3s", "DFT's"], [279.1, 435.5, 12, "99% C 1s", "DFT's"]], "BEB_cross_section_Å²": {"10 eV": 0.323, "12 eV": 0.975, "15 eV": 3.19, "20 eV": 7.9, "30 eV": 14.6, "50 eV": 20.1, "70 eV": 21.3, "100 eV": 20.8, "200 eV": 16.9, "500 eV": 10.2, "1000 eV": 6.34}, "its_peak": {"eV": 75, "Å²": 21.3}, "BEB_rate_coefficient_for_Maxwellian_electrons_m³_per_s": {"kT = 2 eV": 6.3e-16, "kT = 3 eV": 4.6e-15, "kT = 5 eV": 2.9e-14, "kT = 10 eV": 1.5e-13}, "agreement": "Its first level, at 8.35 eV, is 2% above ωB97M-V's vertical ionisation energy. Its peak is 10% above that on Hartree–Fock's levels, and its rate at kT = 3 eV is 12% above theirs."}, "in_ωB97M-V": {"dipole_moment_D": 0.31, "mean_polarisability_Å³": 15.5}, "atoms_in_ωB97X-D3(BJ)_Å": "Zn 0.000 0.000 0.000; C -1.051 1.716 -2.103; C -1.498 0.943 -0.853; C -2.663 -0.003 -1.181; H -1.892 2.271 -2.560; H -0.659 1.039 -2.883; H -0.259 2.451 -1.882; H -1.862 1.681 -0.113; H -2.366 -0.781 -1.906; H -3.514 0.542 -1.632; H -3.047 -0.521 -0.286; C 2.199 -1.907 -0.123; C 1.497 -0.947 0.850; C 1.058 -1.683 2.126; H 3.059 -2.412 0.356; H 2.582 -1.390 -1.018; H 1.519 -2.704 -0.472; H 2.229 -0.171 1.144; H 0.311 -2.467 1.908; H 0.610 -1.003 2.870; H 1.912 -2.187 2.617", "run_times": ["ωB97X-D3(BJ) relaxations of a neutral species, with its vibrations, and its single points in four functionals and with spin–orbit coupling, and its ions at that structure, its Hartree–Fock orbitals and its dipole in small fields, in PySCF (21 atoms): 715 s on 8 vCPUs (AMD EPYC).", "ωB97X-D3(BJ) single points of a neutral and its cation, with the neutral's Hartree–Fock orbitals and G0W0 levels, in PySCF (21 atoms): 123 s on 8 vCPUs (Intel Xeon)."]}